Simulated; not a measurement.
{"formula": "CdV2O(PO4)2", "space_group": "Pnma", "property": "refractive index and optical absorption", "method": {"name": "r²SCAN+U by independent particles, moved to HSE06's gap, without excitons, local fields, phonons or spin–orbit coupling", "program": "dft", "known_error": "We have no test on magnets, and in our tests on 54 other crystals with direct gaps over 1.2 eV, it missed the refractive index measured below the gap by 3% on average."}, "notes": ["The onsets share the error of HSE06's gap. In our tests on seven magnetic oxides of Ti or V, HSE06's gap was 0.9 to 2.2 eV wider than the measured one.", "The remaining notes are on the crystal's structure and ground state.", "In our tests on oxides, the gap in r²SCAN with a U missed measured ones by 0.5 eV on average, and was about as often too wide as too narrow.", "r²SCAN+U can choose the wrong magnetic order, or give one to a crystal that really has none."], "caution": "Some of these results are doubtful; see the notes after them.", "values": {"refractive_index_at_long_wavelengths": 1.85, "electronic_permittivity": 3.43, "refractive_index_at_589_nm": 1.92, "refractive_index_at_589_nm_by_polarisation": {"along a": 1.9, "along b": 1.99, "along c": 1.86}, "birefringence_at_long_wavelengths": 0.095, "birefringence_at_589_nm": 0.132, "abbe_number": null, "onset_of_direct_absorption_at_1_per_μm_eV": 2.74, "onset_above_band_gap_eV": 0.13, "onset_of_direct_absorption_at_10_per_μm_eV": 3.37, "direct_absorption_at_589_nm_per_μm": 0, "efficiency_of_an_ideal_solar_cell_0.5_μm_thick_by_direct_absorption_percent": 7.8}, "structure": {"cell": {"a": 14.393, "b": 6.315, "c": 7.25}, "sites": [["Cd", "4c", 0.2217, 0.25, 0.1236], ["V", "4a", 0, 0, 0], ["V", "4c", 0.1223, 0.25, 0.6512], ["P", "4c", 0.3074, 0.25, 0.6093], ["P", "4c", 0.4319, 0.25, 0.1288], ["O", "4c", 0.0005, 0.25, 0.5248], ["O", "4c", 0.0504, 0.25, 0.8733], ["O", "4c", 0.2349, 0.25, 0.4519], ["O", "4c", 0.2473, 0.25, 0.786], ["O", "4c", 0.481, 0.25, 0.3184], ["O", "8d", 0.1315, 0.5486, 0.1035], ["O", "8d", 0.1355, 0.5593, 0.6235]], "relaxed_in": "r²SCAN+U (U = 1 eV on V)", "starting_structure": "a measured one from the Crystallography Open Database"}, "ground_state": {"method": "r²SCAN+U", "program": "dft", "energy_above_hull_meV_per_atom": 0, "magnetic_order": "ferromagnetic", "kind_of_order_is_decided_in_this_method": false}, "notes_on_the_results": {"notes": ["Every transition is moved up by 1.50 eV, which makes the least direct gap 2.61 eV, as in HSE06. That is also its band gap.", "The transition across r²SCAN+U's least direct gap, at Γ, is forbidden or nearly so: its Kane energy 2|p|²/m is under 0.01 eV. No transition at that point up to 3.0 eV higher has a mean Kane energy of 1 eV.", "Some polarisation reaches 1 per μm at 2.73 eV, and at 2.93 eV all of them do, a spread of 0.20 eV. By axis, it is first reached at 2.93 eV along a, 2.73 eV along b and 2.89 eV along c.", "Up to 10 eV, the mean ε₂, smoothed by 0.1 eV, has peaks of 0.79 at 2.9 eV, 1.3 at 3.5 eV, 1.3 at 5.6 eV and 3.2 at 9.1 eV.", "The mean index rises by 0.0915 from 656 to 486 nm, for an Abbe number of 10.0, which doesn't count, since the crystal absorbs at or near those wavelengths.", "The mean indices, the absorption, its onsets and the efficiency are from n and k averaged over the three principal polarisations, whose permittivities are the eigenvalues of the complex tensor. The electronic permittivity is the mean of those eigenvalues in the static limit, and so needn't be the mean index squared.", "Sunlight (AM1.5G) offers 4.9 mA/cm² above the band gap of 2.61 eV, of which a film 500 nm thick on a mirror, with no reflection at its front, absorbs 3.7. With only the radiative loss of a perfect absorber with that gap, a film's efficiency would be 7.8%. That is as uncertain as the absorption near the edge.", "The shift exceeds the gap that it corrects, so the strength of the absorption near the edge is uncertain. Where that absorption is strong, the index is uncertain too, even at long wavelengths. In a magnet one shift for all transitions is crude, and those within an ion's own shell, which colour many such crystals, are missing.", "The remaining notes are on the crystal's structure and ground state.", "The magnetic order is undecided, since the lowest states are too close to rank with confidence.", "The gap depends on the order: in r²SCAN+U and on the same k-points, another state, with opposed spins and no net moment, has a gap that is 0.17 eV wider."]}, "run_times": {"this_property": ["HSE06 single point with band energies (56 atoms, 18 k-points, bands at 6 k-points, spin-polarised): 4.0 min on 32 vCPUs (Intel Xeon).", "r²SCAN+U single point with independent-particle optics (56 atoms, 64 k-points, 418 bands, k·p interpolation between the k-points, spin-polarised): 4.7 min on 16 vCPUs (Intel Xeon).", "r²SCAN+U single point with independent-particle optics (56 atoms, 64 k-points, 1 k-point for the optics, 109 empty bands, spin-polarised): 4.4 min on 16 vCPUs (Intel Xeon).", "Together these used 4.6 vCPU-hours."]}}